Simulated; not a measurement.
{"formula": "LiCuVO4", "space_group": "Imma", "property": "relaxed structure and ground state", "method": {"name": "HSEsol", "program": "dft", "in_general": "The crystal is relaxed with density functional theory in a plane-wave PAW code, using HSEsol, a hybrid of PBEsol with a quarter of exact exchange at short range, with spin. DFT starts from a learned potential's guess (PET-MAD or PET-OMat) where that lies near the starting structure, and from the starting structure too where the guess goes far. A few collinear magnetic orders are tried wherever a moment survives, and the relaxation keeps the starting symmetry unless such an order lowers it. All this is at 0 K, for perfectly ordered crystals, without zero-point energy, spin–orbit coupling, a Hubbard U or long-range dispersion forces. Here r²SCAN relaxes each crystal first and searches its magnetic orders. HSEsol then relaxes it again on a coarser k-mesh, and its energy is corrected to the usual mesh by the change that r²SCAN shows between the two. In HSE06, where we tested it, that leaves an error of about 2 meV per atom in an insulator, and up to 20 in a metal. Where both functionals give a crystal no moments and a gap of over 0.15 eV, and r²SCAN shows that the coarser mesh displaces its structure, that is corrected in the same way.", "caveats": ["HSEsol keeps HSE06's screening length, which HSE06's authors chose partly by its agreement with 13 solids' measured band gaps, and this crystal may have been among them."]}, "structure": {"cell": {"a": 5.582, "b": 5.709, "c": 8.688}, "sites": [["Li", "4c", 0.25, 0.25, 0.25], ["Cu", "4a", 0, 0, 0], ["V", "4e", 0, 0.25, 0.616], ["O", "8h", 0, 0.0155, 0.7258], ["O", "8i", 0.237, 0.25, -0.0014]], "relaxed_in": "HSEsol", "starting_structure": "a measured one from the Crystallography Open Database", "before_relaxation": {"space_group": "Imma", "cell": {"a": 5.662, "b": 5.809, "c": 8.758}, "sites": [["Li", "4c", 0.25, 0.25, 0.25], ["Cu", "4a", 0, 0, 0], ["V", "4e", 0, 0.25, 0.614], ["O", "8h", 0, 0.0164, 0.7252], ["O", "8i", 0.2352, 0.25, 0.0007]]}}, "values": {"volume_Å3_per_atom": 9.89, "density_g_per_cm3": 4.45, "formation_energy_eV_per_atom": -1.976, "band_gap_eV": 3.27, "least_direct_gap_eV": 3.42, "magnetic_order": "antiferromagnetic", "net_spin_moment_μB_per_formula_unit": 0.0, "largest_atomic_spin_moment_μB": 0.75}, "measured": ["Measured at an unlisted temperature: a = 5.662 Å, b = 5.809 Å and c = 8.758 Å (Acta Crystallographica C 45, 1205, 1989; COD 1000251). The relaxed volume is 3.9% smaller. In the measured cell, the relaxed fractional coordinates put every atom within 0.03 Å of its measured place."], "notes_on_the_results": {"notes": ["Relaxed LiCuVO₄: space group Imma, 14 atoms in the primitive cell, 9.89 Å³ per atom, 4.45 g/cm³", "Neighbours: Li has 6 O (4 at 2.07 and 2 at 2.19 Å) [LiO₆ octahedron, angles 85 to 95°]. Cu has 6 O (4 at 1.95 and 2 at 2.38 Å) [CuO₆ octahedron, uneven bonds, angles 86 to 94°]. V has 4 O (2 at 1.64 and 2 at 1.77 Å) [VO₄ tetrahedron]. O1 has 1 V at 1.64 Å, 2 Li at 2.07 Å and 1 Cu at 2.38 Å. O2 has 1 V at 1.77 Å, 2 Cu at 1.95 Å and 1 Li at 2.19 Å. The shortest Li–Li distance is 2.79 Å, Cu–Cu 2.85 Å, Li–Cu 2.95 Å, Cu–V 3.29 Å, Li–V 3.38 Å and V–V 3.49 Å.", "Formation energy: −1.976 eV per atom, from bcc Li (space group Im-3m), fcc Cu (space group Fm-3m), bcc V (space group Im-3m, ferromagnetic in the lowest state that our search found in HSEsol, unlike the real metal) and O₂ molecules.", "Magnetism: undecided, since HSEsol can't rank its best parallel and opposed orders. The results here are for the one that is antiferromagnetic, with no net moment. Spins are opposed in half of the Cu–Cu pairs at 2.85 Å. The spins form (011) layers 2.4 Å apart, two up and two down. The moments within atomic spheres, whose radii are about 0.4 of each atom's shortest bond and so grow with it, are Cu ±0.75; O2 ±0.10 and 0.00 μB. r²SCAN searched the magnetic orders from nine collinear starts, and its best with opposed spins was then relaxed in HSEsol too. In HSEsol that lies 0.3 meV per Cu above parallel spins, which is too little to rank them. The order that can't be ranked against this one has a net moment. r²SCAN favours opposed spins, so an order that wasn't run in HSEsol may lie lower than either. So that difference isn't given as the energy between orders. In r²SCAN itself, the best order with opposed spins lies 3.6 meV per Cu below parallel spins.", "r²SCAN had relaxed the crystal to 10.13 Å³ per atom.", "Band gap (HSEsol): 3.27 eV, indirect. The least direct gap is 3.42 eV. That is in the zone of the magnetic cell, which is twice as large as the crystal's primitive cell and folds its bands. On this structure r²SCAN's gap is 1.11 eV, and its least direct gap is 1.13 eV."]}, "run_times": {"this_calculation": ["r²SCAN single point, 10 runs: from 7 s (14 atoms, 72 k-points, light settings) to 23 s (28 atoms, 32 k-points, spin-polarised) on 4 vCPUs (AMD EPYC), summing to 2.2 min.", "r²SCAN single point, 11 runs (spin-polarised): from 7 s (14 atoms, 300 k-points) to 80 s (28 atoms, 160 k-points) on 16 vCPUs, summing to 3.8 min.", "r²SCAN relaxation (14 atoms, 5×5×5 k-mesh, spin-polarised, 7 steps): 13 s on 16 vCPUs (AMD EPYC).", "HSEsol single point, 4 runs (spin-polarised): from 1.8 min (14 atoms, 4×4×4 k-mesh) to 6.5 min (28 atoms, 32 k-points) on 16 vCPUs, summing to 16 min.", "PBEsol+U single point, 4 runs (spin-polarised): from 7 s (14 atoms, 16 k-points) to 19 s (28 atoms, 15 k-points) on 4 vCPUs (AMD EPYC), summing to 50 s.", "PBEsol+U search for the lowest filling of the orbitals, 2 runs (spin-polarised, light settings): 24 s (28 atoms, 15 k-points) and 24 s (14 atoms, 16 k-points) on 4 vCPUs (AMD EPYC).", "HSEsol relaxation, 2 runs (spin-polarised): 3.3 min (14 atoms, 4×4×4 k-mesh, 5 steps) and 27 min (28 atoms, 32 k-points, 6 steps) on 16 vCPUs.", "r²SCAN single point with band energies, 2 runs (28 atoms, 160 k-points, spin-polarised): 63 s (bands at 25 k-points) and 74 s (bands at 80 k-points) on 16 vCPUs.", "HSEsol single point with band energies (28 atoms, 24 k-points, bands at 1 k-point, spin-polarised): 3.8 min on 16 vCPUs (AMD EPYC).", "Together these used 15 vCPU-hours."]}}